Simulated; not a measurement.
{"formula": "InSn", "space_group": "P2_1/m", "property": "Bader charges", "method": {"name": "r²SCAN, with Bader's analysis of the density", "program": "our DFT code", "known_error": "In our tests on over 100 crystals, our DFT code's and VASP's mean charges of an element differed by 0.01 e in the median, and by about 0.3 e at most, in perchlorates, where our DFT code's match a calculation with all the electrons."}, "notes": ["A Bader charge is not an oxidation state: in a salt it's usually smaller, and in an alloy it also counts how the atoms share the space.", "Our own script averages the atoms' charges, and gives any maximum of the density on a bond between two like atoms of a non-metal or metalloid to those atoms.", "Electrons between the atoms, as in an electride, count as an atom's unless the density has a maximum there.", "The values leave out spin–orbit coupling.", "The remaining notes are on the crystal's structure and ground state.", "r²SCAN puts grey tin, the reference for Sn, about 0.1 eV per atom too far below white tin, the metal (against the real difference in Mehl et al., arXiv:2010.07168). So a metal's formation energy can be about 0.1 eV too high for each Sn atom, as our fit to measured intermetallics also finds, with a wide scatter. That changes its energy above the hull only where elemental Sn is a competing phase."], "caution": "The crystal's structure or ground state is in some doubt; see the notes after the results.", "values": {"mean_charges_e": {"In": 0.07, "Sn": -0.07}, "mean_basin_volumes_Å3": {"In": 26.2, "Sn": 28.2}}, "structure": {"cell": {"a": 3.031, "b": 5.525, "c": 6.491, "beta": 90.29}, "sites": [["In", "2e", 0.5013, 0.25, 0.3787], ["Sn", "2e", 0.4991, 0.25, 0.8778]], "relaxed_in": "r²SCAN", "starting_structure": "a calculated one from the Alexandria database"}, "ground_state": {"method": "r²SCAN", "program": "our DFT code", "energy_above_hull_meV_per_atom": 76, "magnetic_order": "none"}, "notes_on_the_results": {"notes": ["The remaining notes are on the crystal's structure and ground state.", "The crystal's relaxation moved far from the starting structure.", "The crystal's structure is within 0.1 Å of space group Pmma."]}, "run_times": {"this_property": ["Our DFT code, r²SCAN single point with Bader charges (4 atoms, 2,040 k-points): 15 s on 16 vCPUs (AMD EPYC)."]}}